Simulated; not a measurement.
{"fragment": "HfCpCl2", "formula": "HfC5H5Cl2", "abbreviations": {"Cp": "cyclopentadienyl, C5H5"}, "face": "HfN(100)", "about": "Part of a network of reactions for the thermal atomic layer deposition of HfN on itself. The slab was cut from the crystal at rev-vdW-DF2's lattice (a = 4.529 Å), and is 6.9 Å thick, with its lowest 50% of atoms held and Hf and N outermost. In rev-vdW-DF2 it had the lowest surface energy of 6 endings with the film's own formula, of 6 low-index faces that aren't polar, each in its smallest cell. In rev-vdW-DF2's tests of this slab with Cl, CO and an adatom, a finer k-mesh than the energies' moved an energy of adsorption by up to 0.02 eV (1.1%), a wider cell (where the site was the same) by 0.01 eV (0.6%), and more held layers by 0.07 eV (3.0%), where the percentages are of those energies' mean size. Its low work function can bring the program's warning of density in the vacuum, but 7.5 Å more vacuum moved the energies of NH₃, NH₂ and Br by at most 0.001 eV (0.1% of their binding). Vibrations are taken on a rigid slab, so by the reduced mass the stretch of a bond to one of its N, other than H's, can be a quarter or more too low.", "method": "Plane-wave PAW DFT. rev-vdW-DF2 made the structures and vibrations, from starts that learned potentials proposed, and r²SCAN+rVV10, optB88-vdW and RPBE are single points on those structures. optB88-vdW is close kin to rev-vdW-DF2, so their agreement shows little, and RPBE has no dispersion, so it binds large fragments too weakly. A star marks what is adsorbed. Each fragment is alone in its cell on a clean face, where a film that grows is crowded and rough. Energies are electronic, with no zero-point energy unless they say so. The slab is Hf40N40, with its lowest 40 atoms held, in a cell of 1.03 nm² by 25 Å, with a dipole correction. Its k-mesh is 2×2 shifted for structures and 3×3 for energies, which are extrapolated from a Gaussian smearing of 0.2 eV. Each energy had a search for lower electronic states. rev-vdW-DF2's also tested for a magnet, and the other methods have spin only where it found one. Free molecules and solids were relaxed in rev-vdW-DF2 too, in cells and meshes of their own, and each method has one cutoff for them and the slab. Atoms count as bonded within 1.22 times the sum of their covalent radii plus 0.1 Å, and hollows of different stacking aren't told apart. Wavenumbers are with the slab held still, so by the reduced mass the stretch of a bond to one of its atoms is too low, by up to about half where that atom is much the lighter.", "search": "The learned potential PET-MAD relaxed 112 starts, which were made by docking it at random sites. It then tried 96 changes to the lowest. Another learned potential relaxed 144 more starts. DFT relaxed 3 of the proposed structures.", "known_errors": ["Against 9 binding energies of H, O and small molecules on Ru, Rh and Ir, derived from measurements, the mean absolute error was 0.33 eV (29% of the mean size) in rev-vdW-DF2, 0.49 (43%) in r²SCAN+rVV10, 0.33 (29%) in optB88-vdW and 0.29 (25%) in RPBE. In rev-vdW-DF2, all of them were too strong. RPBE's error is mostly that of NH₃ and two alkanes, which it binds too weakly or not at all. In rev-vdW-DF2, 7 differences between them of over 0.2 eV (0.61 on average) were 25% off, and 100% had the right sign. So rev-vdW-DF2 missed our pass mark (0.2 eV and 25%, with differences under 50% off and 85% right in sign). Trends between faces are barely tested. No measured case had a halogen, a precursor or a large ligand, or was on Mo or a compound.", "In all 26 whole reactions that were checked against tabulated enthalpies (of metal halides, carbonyls and RuO₄), all four methods put the way from the gaseous precursor to the film too far uphill, by a mean 1.6 to 1.9 eV a molecule (47% to 57% of the mean size). Their spread doesn't show this error, and how it's shared among the steps is unknown.", "A random 75 early fragments were searched again, about three times as hard and from another seed. In rev-vdW-DF2 that found a state over 0.1 eV lower (3% of a mean formation energy) in 6 of them, by at most 0.8 eV. The larger ones among them had had about 50 to 65 starts on PET-MAD, where later ones have 112."], "first_starts_that_became_something_else_on_PET-MAD": {"HfH(cyclo[CCHCHCHCH])Cl2*": 2, "HfCpCl* + Cl*": 1}, "formation_energy_eV": {"reaction": "Hf(solid) + 5 CH4(g) + 2 HCl(g) → HfCpCl2* + 8.5 H2(g)", "rev-vdW-DF2": -0.57, "r²SCAN+rVV10": -0.53, "optB88-vdW": -0.91, "RPBE": 1.72, "range": "2.63 eV, 282% of their mean size (0.38 eV without RPBE)", "signs": "differ, but only by RPBE's"}, "in_rev-vdW-DF2": {"bonded": "Hf to 4 Hf and 1 N; Cl to 1 Hf (×2)", "bonds_to_the_slab_Å": {"Hf1–N(s)": [2.26], "Hf1–Hf(s)": [3.17, 3.18, 3.28, 3.29], "Cl12–Hf(s)": [2.57], "Cl13–Hf(s)": [2.57]}, "own_bonds_Å": {"Hf1–C2": 2.43, "Hf1–C4": 2.43, "C2–C4": 1.44, "Hf1–C6": 2.47, "C4–C6": 1.43, "Hf1–C8": 2.5, "C6–C8": 1.42, "Hf1–C10": 2.47, "C2–C10": 1.43, "C8–C10": 1.42, "Hf1–Cl12": 2.53, "Hf1–Cl13": 2.53}, "bader_charge_e": -0.52, "bader_charges_e": {"Hf1": 1.57, "C2": -0.22, "C4": -0.21, "C6": -0.15, "C8": -0.14, "C10": -0.14, "Cl12": -0.71, "Cl13": -0.72}, "work_function_eV": {"clean": 2.87, "with_it": 3.12}, "d_band_centre_of_the_bonded_atoms_when_clean_eV": 1.44, "largest_move_of_a_slab_atom_Å": 0.12, "wavenumbers_cm-1": "33 47 62 67 79 92 102 127 200 210 253 260 275 279 302 580 591 710 740 769 803 824 841 867 967 980 1037 1049 1093 1229 1319 1350 1400 1406 3074 3096 3128 3137 3148", "structure_Å": "Hf1 0.00 0.00 2.23; C2 -1.79 -1.43 3.04; H3 -2.25 -2.27 2.51; C4 -2.28 -0.08 3.07; H5 -3.17 0.29 2.56; C6 -1.53 0.63 4.06; H7 -1.64 1.68 4.31; C8 -0.59 -0.27 4.64; H9 0.15 -0.02 5.40; C10 -0.75 -1.53 4.01; H11 -0.16 -2.42 4.22; Cl12 2.26 -1.09 2.54; Cl13 1.11 2.25 2.55; Hf(s) 1.16 2.11 -0.02; Hf(s) 2.18 -0.97 -0.02; Hf(s) -1.92 1.08 -0.06; Hf(s) -0.90 -1.99 -0.06; N(s) 0.16 0.07 -0.02"}, "run_times": ["a search for a fragment's poses with the learned potential PET-MAD (93 atoms): 794 s on 16 vCPUs (Intel Xeon).", "relaxations with a learned potential, and not DFT (93 atoms): 23 s on one shared H100.", "rev-vdW-DF2 relaxation of a slab, 4 runs (80 to 93 atoms): 41 to 1,011 s each on 16 vCPUs (AMD EPYC, Intel Xeon).", "rev-vdW-DF2 single point on a slab, with a search for lower electronic states, 3 runs (80 to 93 atoms): 50 to 980 s each on 16 vCPUs (AMD EPYC, Intel Xeon).", "r²SCAN+rVV10 single point on a slab, with a search for lower electronic states, 2 runs (80 to 93 atoms): 185 to 231 s each on 16 vCPUs (AMD EPYC, Intel Xeon).", "optB88-vdW single point on a slab, with a search for lower electronic states, 2 runs (80 to 93 atoms): 68 to 126 s each on 16 vCPUs (AMD EPYC).", "RPBE single point on a slab, with a search for lower electronic states, 2 runs (80 to 93 atoms): 60 to 197 s each on 16 vCPUs (AMD EPYC, Intel Xeon).", "rev-vdW-DF2 force constants of an adsorbate by finite differences in the DFT code, 3 runs (93 atoms): 537 to 1,528 s each on 16 vCPUs (AMD EPYC, Intel Xeon)."]}